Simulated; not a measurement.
{"formula": "BiMnGeO5", "space_group": "C2/c", "property": "surface energy and band edges", "of": {"face": "(1 1 0)", "termination": "O, with GeO at 1.56 Å beneath it as cut"}, "method": {"name": "r²SCAN+U (U = 1.7 eV on Mn) on a slab", "program": "dft", "known_error": "Magnets with a gap are untested, and on ten faces of other crystals ionisation energies were on average 0.8 eV too low in r²SCAN and 0.4 eV off in HSE06, and up to 1.7 and 1.1 too low. No slab in those tests had a U."}, "notes": ["The slab was started in the crystal's magnetic order, and no other was tried at the face.", "The band edges are the crystal's own, and leave out the face's states in the gap.", "The moments are sizes, for each element's outermost atoms, however deep those lie. Each is within a sphere whose radius is about 0.4 of its atom's shortest bond, so a change in that bond at the face changes the value by that alone.", "The cut isn't flat, but goes round some atoms.", "The slab is bare and stoichiometric. A learned potential (PET-OMat) chose its cut and starting positions, from which r²SCAN+U relaxed it, with its middle held. A reconstruction may have been missed.", "The remaining notes are on the crystal's structure and ground state.", "In our tests on oxides, the gap in r²SCAN with a U missed measured ones by 0.5 eV on average, and was about as often too wide as too narrow.", "r²SCAN+U can choose the wrong magnetic order, or give one to a crystal that really has none."], "caution": "Some of these results are doubtful; see the notes after them.", "values": {"surface_energy_J_per_m2": 0.86, "ionisation_energy_eV": 6.74, "electron_affinity_eV": 4.98, "gap_at_face_eV": 1.26, "filled_surface_states_above_valence_top_eV": 0.16, "empty_surface_states_below_conduction_bottom_eV": 0.34, "tensile_surface_stress_averaged_over_directions_N_per_m": 3.0, "outer_atoms_move_out_from_slab_middle_A": {"O": -0.75}, "moment_within_spheres_of_topmost_atoms_μB": {"Mn": 3.31}, "their_moment_within_spheres_in_the_crystal_μB": {"Mn": 3.33}}, "structure": {"cell": {"a": 6.609, "b": 9.536, "c": 6.959, "beta": 113.32}, "sites": [["Bi", "4e", 0, 0.3063, 0.25], ["Mn", "4a", 0, 0, 0], ["Ge", "4e", 0, 0.6619, 0.25], ["O", "4e", 0, 0.0797, 0.25], ["O", "8f", 0.1079, 0.2287, 0.6084], ["O", "8f", 0.1966, 0.4447, 0.9354]], "relaxed_in": "r²SCAN+U (U = 1.7 eV on Mn)", "starting_structure": "a calculated one from the Alexandria database", "slab": {"atoms": 128, "thickness_A": 20.5, "surface_cell": {"a": 6.96, "b": 11.6, "gamma": 77.0}}}, "ground_state": {"method": "r²SCAN+U", "program": "dft", "energy_above_hull_meV_per_atom": 16, "magnetic_order": "antiferromagnetic"}, "notes_on_the_results": {"notes": ["Relaxing moves O atoms by up to 1.3 Å, so the values are of a face that has rearranged, and may no longer end as it was cut.", "The surface energy isn't converged with thickness, or else the two slabs' spins or orbitals are in different states: a thinner slab gives 1.02 J/m².", "A calculation of the band edges in HSE06 failed.", "The cut breaks 5.1 Bi–O (2.40 Å) and 5.1 Mn–O (1.95 Å) bonds per nm², besides 10.2 Bi–O (2.77 Å) contacts, for the two new faces together.", "In the slab's middle, the orbitals that have a U started from the crystal's own filling. Near its faces they went on from a thinner slab's, which had started from that too. The free atoms were slightly shaken. Some or all of the outer Mn ions ended in another filling than the crystal's. The outer ions' other fillings weren't searched, and one may lie lower.", "The values leave out spin–orbit coupling, which takes the crystal's gap from 1.77 to 1.73 eV, and can move both band edges."]}, "run_times": {"this_property": ["The learned potential PET-OMat, first guess at the structure, which DFT may not use (32 atoms): 14 s on 4 vCPUs (AMD EPYC).", "The learned potential PET-OMat, screening and relaxations of candidate slabs, 4 runs: from 1.9 min (at most 96 atoms, 1 face) to 10 min (at most 96 atoms, 10 faces) on 16 vCPUs, summing to 24 min.", "r²SCAN+U relaxation in a fixed cell, 9 runs (spin-polarised): from 73 s (32 atoms, 36 k-points, 8 steps) to 5.2 min (128 atoms, 6 k-points, cell with vacuum, 8 steps) on 16 vCPUs, summing to 22 min.", "r²SCAN+U single point, 12 runs (spin-polarised): from 12 s (32 atoms, 36 k-points) to 2.5 min (96 atoms, 12 k-points, cell with vacuum) on 16 vCPUs, summing to 14 min.", "r²SCAN+U single point with band energies, 4 runs (spin-polarised): from 12 s (32 atoms, 24 k-points, bands at 1 k-point) to 6.1 min (128 atoms, 6 k-points, bands at 17 k-points, cell with vacuum) on 16 vCPUs (AMD EPYC), summing to 14 min.", "HSE06 single point with band energies (32 atoms, 24 k-points, bands at 2 k-points, spin-polarised): 46 s on 16 vCPUs (AMD EPYC).", "HSE06 single point, unfinished, 2 runs (64 atoms, 4 k-points, spin-polarised, cell with vacuum): 6.7 h each on 16 vCPUs (AMD EPYC).", "HSE06 single point, unfinished (96 atoms, 4 k-points, spin-polarised, cell with vacuum): 5.0 h on 32 vCPUs (AMD EPYC).", "Together these used 393 vCPU-hours.", "These runs were for 3 cuts of its faces together."]}}